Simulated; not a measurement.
{"formula": "Ba3P2Se8", "space_group": "P2_1/c", "property": "point defect", "of": {"defect": "Ba vacancy", "site": ["Ba", "4e", 0.4231, 0.516, 0.3271]}, "method": {"name": "r²SCAN+rVV10 supercell at one k-point, searched from several starting structures in PBEsol, corrected for its size, and set against HSE06's band edges", "program": "VASP 6.6.1, with our DFT code for the band edges and the permittivity, and pydefect 0.10.1 for the correction", "known_error": "This sort of defect wasn't checked systematically, but donors' levels deeper than 0.1 eV were 0.4 eV from measured ones on average, and anion vacancies' 0.6 eV, and localised holes were up to 0.8 eV too deep; formation energies were 0.5 eV off for Schottky and Frenkel pairs, nearly all in halides, and a like calculation of neutral oxygen vacancies was 0.8 eV off."}, "notes": ["Charges from +2 to −2 were calculated, in a supercell of 104 atoms whose images lie 13.8 Å apart. There, at one mean-value k-point, away from Γ, VASP relaxed 52 defect structures with PBEsol, and then, with r²SCAN+rVV10, the best at each charge that the defect held. A relaxation stops, often at its first step in the second functional, once it is predicted to gain under 4 meV more in the first or 8 meV in the second, and that gain is counted. One that runs out of steps may have up to 50 meV left. The size correction (after Kumagai and Oba) uses a static permittivity of 11.2 to 13.6 by axis. Of three sites it is on the one that is lowest at a charge of −2, by 0.17 and 0.18 eV in PBEsol. Its other charges were started only there, and on another site its levels may differ.", "At a charge of 0 or above, the vacancy's holes can bond the anions around it in many ways. So further starting structures brought those anions together, or moved one towards the empty site. The most promising new structures, if any, were also relaxed in r²SCAN+rVV10, and count where it finds them clearly lower. A still lower one isn't ruled out.", "The remaining notes are on the crystal's structure and ground state.", "The gap in r²SCAN+rVV10 is typically 20 to 30% too narrow, by our tests."], "caution": "Some of these results are doubtful; see the notes after them.", "values": {"host_band_gap_eV": 2.04, "stable_charges": [2, 0, -1, -2], "further_charges_may_be_stable": true, "transition_levels": [{"charges": "+2/0", "above_valence_band_eV": 0.27, "below_conduction_band_eV": 1.76}, {"charges": "0/-1", "above_valence_band_eV": null, "below_conduction_band_eV": null}, {"charges": "-1/-2", "above_valence_band_eV": 0.67, "below_conduction_band_eV": 1.36, "kind": "hole localised at the defect"}], "formation_energy_with_fermi_level_at_valence_band_top_eV": {"+2": 1.61, "0": 2.16, "-1": 2.59, "-2": 3.27}, "formation_energy_with_fermi_level_in_mid_gap_eV": 1.23, "growth_for_these_energies": {"favours_the_defect": "most", "chemical_potentials_from_elements_at_0_K_eV": {"Ba": -4.65}, "in_equilibrium_with": ["the phases into which the crystal would decompose, in its place", "solid BaSe from the Materials Project", "solid BaSe₃ from the Materials Project"]}, "unpaired_electrons": {"+2": 0, "0": 0, "-1": 1, "-2": 0}, "capture_of_a_carrier": {"charge_before": -1, "captures": "electron", "zero_phonon_line_eV": 1.36, "relaxation_energy_eV": 0.76, "mean_phonon_energy_meV": 25, "huang_rhys_factor": null, "classical_barrier_to_nonradiative_capture_eV": 0.12, "emission_peak_if_radiative_eV": 0.6, "emission_width_at_300_K_eV": 0.48}}, "structure": {"cell": {"a": 18.019, "b": 6.888, "c": 12.241, "beta": 89.69}, "sites": [["Ba", "4e", 0.0783, 0.0083, 0.1478], ["Ba", "4e", 0.2545, 0.0682, 0.4719], ["Ba", "4e", 0.4231, 0.516, 0.3271], ["P", "4e", 0.1389, 0.5459, 0.3326], ["P", "4e", 0.3619, 0.0206, 0.1673], ["Se", "4e", 0.0695, 0.716, 0.8975], ["Se", "4e", 0.0908, 0.2309, 0.8927], ["Se", "4e", 0.1248, 0.5472, 0.1537], ["Se", "4e", 0.2486, 0.5856, 0.409], ["Se", "4e", 0.2513, 0.1429, 0.2005], ["Se", "4e", 0.3781, 0.7345, 0.0913], ["Se", "4e", 0.4199, 0.0098, 0.326], ["Se", "4e", 0.421, 0.2345, 0.0646]], "relaxed_in": "r²SCAN+rVV10", "starting_structure": "a calculated one from the Materials Project"}, "ground_state": {"method": "r²SCAN+rVV10", "program": "our DFT code", "energy_above_hull_meV_per_atom": 7, "magnetic_order": "none"}, "notes_on_the_results": {"notes": ["Aligned by the mean electrostatic potential, HSE06's valence-band top lies 0.31 eV below r²SCAN+rVV10's, and its conduction-band bottom 0.25 eV above r²SCAN+rVV10's, whose gap is 1.48 eV with the supercell's settings. Unless it is said below, a deep level stays put while those edges move, so its depth changes by that edge's shift.", "The level (+2/0) is where those two charges cross, but the charge +1 may be stable between them, since its electron might trap itself in so polar a crystal, and no distortion that would trap it was calculated. The charge of 0 may not be stable at all, since the state at a charge of +1 may lie lower. The level (0/−1) isn't settled, since if the localised hole comes out too deep, it comes out too near the valence band. The crossing (0/−2) doesn't depend on that, and lies 0.55 eV above the valence-band top. At the level (−1/−2) the hole is localised on a pair of Se that were 3.93 Å apart. Its energy is taken from the orbital that it empties, in the distorted cell with that orbital filled, since r²SCAN would spread it out, and moves with the valence-band top from r²SCAN to HSE06.", "At a charge of −2, its 9 nearest Se (at first 3.33 to 3.75 Å away) move by up to 0.2 Å outwards and 0.2 Å inwards, and its nearest P (at first 3.88 Å away) moves by under 0.05 Å on average. At a charge of 0, one Se atom nearby moves 1.4 Å, and then has 1 P at 2.31 Å and 1 Se at 2.45 Å, while 3 other Se atoms move 0.8 to 1.2 Å towards the site. At a charge of +2, one Se atom nearby moves 3.6 Å, into the empty site, and then has 2 Se at 2.35 to 2.39 Å. At a charge of −1 the defect has the localised hole. It is shared by two Se, which close from 3.93 to 3.22 Å and hold 50% and 28% of its orbital.", "These energies put the crystal 7 meV per atom above its competing phases of other formulas, which is within the functional's error, so it is taken as level with them, which narrows the chemical potentials' range or fixes them.", "At a charge of −1 the defect can capture an electron from the conduction-band bottom, which frees 1.36 eV. The atoms then move, by 11.2 amu^½ Å in mass-weighted distance, and give 0.76 eV to phonons, so the emission peaks at 0.60 eV. Of that relaxation, 0.13 eV is the correction for the cell's size, mostly for the ions' polarisation beyond it. The motion and its forces are only those within the cell. By the forces that set off that motion, the phonons' mean energy is 25 meV, and so the Huang–Rhys factor is 30. That makes the band 0.33 eV wide at half its height in the cold, and 0.48 eV at 300 K. The two states' parabolas cross 0.12 eV up, which is the classical barrier to capture without light. Any error in HSE06's gap passes into these energies. Stiff modes rule the phonons' mean energy, and far softer ones the atoms' motion, so that Huang–Rhys factor can't be trusted. In our tests in GaN, this method's emission peaks were 0.15 to 0.9 eV too low.", "These further numbers aren't settled. A state at a charge of +1 isn't counted, since this method can't put a further, loosely held hole on the same footing as the trapped first one. If it is counted, then by r²SCAN+rVV10's own states, at +2, +1, 0, −1 and −2, without the trapped one, the metastable (+2/+1) lies 0.73 eV above the valence-band top.", "These numbers aren't settled, and are only for information. Counted from the valence-band top, the runs put the level (0/−1) at 0.44 eV.", "With the Fermi level less than 0.40 eV below the conduction-band bottom its energy is below zero, so it would form until it had pushed the Fermi level back.", "The level (+2/0) lies inside r²SCAN's own valence band, and would leave the gap if it moved with that edge to HSE06's. The charge −1 is stable by only 0.12 eV, which is within this method's error, so it may not be stable at all. Only the nearest neighbours are listed, so longer bonds may be left out.", "The remaining notes are on the crystal's structure and ground state.", "Learned potentials relaxed some other structures of this formula and put them higher, and DFT didn't calculate them, so one may still be lower."]}, "run_times": {"this_property": ["Our DFT code, r²SCAN single point, 2 runs (52 atoms): 12 s (8 k-points) and 31 s (30 k-points) on 16 vCPUs (AMD EPYC).", "Our DFT code, r²SCAN single point with band energies, 3 runs (52 atoms): from 19 s (8 k-points, bands at 5 k-points) to 51 s (8 k-points, bands at 32 k-points) on 16 vCPUs (AMD EPYC), summing to 1.7 min.", "Our DFT code, HSE06 single point (52 atoms, 4 k-points): 7.3 min on 32 vCPUs (AMD EPYC).", "Our DFT code, r²SCAN DFPT Γ-point phonons, permittivity and Born charges with their ground state (52 atoms, 12 k-points, further k-points of its own for the field's response): 15 min on 16 vCPUs (AMD EPYC).", "pydefect, finite-size charge corrections, 40 runs: 2 to 5 s each on 4 vCPUs, summing to 98 s.", "Its runs, timed or not, include those on the perfect crystal, and any on an element, but not those behind its hull of competing phases."]}}